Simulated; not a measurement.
{"formula": "BaAg2F8", "space_group": "I422", "property": "spin–orbit splittings at the band edges", "method": {"name": "r²SCAN with spin–orbit coupling", "program": "dft", "known_error": "In our tests on 11 semiconductors with no atom heavier than tellurium, r²SCAN's split-off energies were typically 5% under the measured ones (in Carrier and Wei, arXiv:cond-mat/0403409), while its gaps are usually too narrow, and its spin splittings have had only one test against measurement (Sakano et al., arXiv:1205.3005)."}, "notes": ["The bands, and so the gap, were made self-consistent with spin–orbit coupling, with no atom moved.", "Coordinates of k are in the reciprocal axes of the conventional cell.", "The remaining notes are on the crystal's structure and ground state.", "In our tests on oxides and fluorides of Cu or Ag that is beyond divalent, the gap in r²SCAN was typically 45 to 65% narrower than HSE06's, which may itself be too wide."], "caution": "The crystal's structure or ground state is in some doubt; see the notes after the results.", "structure": {"cell": {"a": 5.654, "c": 12.135}, "sites": [["Ag", "4d", 0, 0.5, 0.25], ["Ba", "2a", 0, 0, 0], ["F", "16k", 0.1694, 0.3248, 0.8603]], "relaxed_in": "r²SCAN", "starting_structure": "a calculated one, made by putting other elements into a structure from the Materials Project or the Crystallography Open Database and relaxing it with the learned potential PET-OMat"}, "values": {"r²SCAN_gap_without_the_coupling_eV": 2.12, "r²SCAN_gap_with_the_coupling_eV": 2.1, "valence_top_at": "zone-boundary point k = (0, 0, 1)", "conduction_bottom_at": "zone-boundary point k = (0.5, 0.5, 0)", "valence_spin_splitting_meV": 0, "valence_spin_splitting_coefficient_α_eV_Å": "under 0.05", "conduction_spin_splitting_meV": 0, "conduction_spin_splitting_coefficient_α_eV_Å": "under 0.05"}, "ground_state": {"method": "r²SCAN", "program": "dft", "energy_above_hull_meV_per_atom": 18, "magnetic_order": "none"}, "notes_on_the_results": {"notes": ["Without the coupling, the valence edge at the zone-boundary point k = (0, 0, 1) has three levels within 258 meV. With it, the second pair of levels there lies 162 meV lower than the first, and the third 345 meV lower. The closest fit to one threefold level has a split-off energy of 205 meV. That doesn't count as a value, since without the coupling another level lies only 165 meV beyond them, and may be among those pairs.", "Without the coupling, the conduction edge isn't a threefold level that lies clear of the other bands, so it gets no split-off energy.", "Spins at the valence edge: the band's two branches lie within 1 meV of each other. Near the zone-boundary point k = (0, 0, 1) they have no splitting that is linear in k, or one with a coefficient under 0.05 eV Å. The fit gives about 0.013, which is too small to be resolved here.", "Spins at the conduction edge: the band's two branches lie within 1 meV of each other. Near the zone-boundary point k = (0.5, 0.5, 0) they have no splitting that is linear in k, or one with a coefficient under 0.05 eV Å. The fit gives about 0.012, which is too small to be resolved here.", "The remaining notes are on the crystal's structure and ground state.", "The crystal lies 18 meV per atom above another structure of this formula, one built by analogy with a form of BaAu₂F₈, in space group I-4."]}, "run_times": {"this_property": ["r²SCAN+SOC single point with band energies (11 atoms, 75 k-points, with a search for the band edges over many further k-points): 27 s on 16 vCPUs (AMD EPYC)."]}}